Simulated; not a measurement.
{"series": "Permittivity and gap: perovskite SrMO₃ with 2 interstitial H and 1 Sr vacancy in 8 formula units, in the lowest arrangement found, stress-free", "what_changes": "M", "about": "These values are gathered from the members' own records, and the series may have further members that aren't given here. A pair of members is compared in the methods that have both. The methods disagree on it if two put it in opposite orders, each by more than any stated margin, and it's otherwise too close to tell if one is within that margin. Signs are counted likewise. A percentage is null where the mean size is within the margin. Agreement between methods doesn't show that they're right.", "quantities": [{"quantity": "1000 over the mean static permittivity", "methods_and_checks": [{"for": ["Hf", "Zr"], "about": "DFT in VASP at 0 K, in small ordered cells, from structures that the learned potential PET-MAD proposed. Each functional has its own relaxations. A ferroelectric cell's permittivity is that of one frozen domain. So a dopant or strain that makes it more polar can lower it here, and yet raise it at room temperature, by bringing the Curie point nearer. No such permittivity has a check against measurements. Of the checks against measurements that bear on such cells, r²SCAN+rVV10 passed 2 and missed 1, as the members' records say. It missed the check of changes with doping and alloying. A doped cell is one arrangement in one shape of cell, either of which can decide the sign of a change."}, {"for": ["Ti"], "about": "DFT in VASP at 0 K, in small ordered cells, from structures that the learned potential PET-MAD proposed. Each functional has its own relaxations. A ferroelectric cell's permittivity is that of one frozen domain. So a dopant or strain that makes it more polar can lower it here, and yet raise it at room temperature, by bringing the Curie point nearer. No such permittivity has a check against measurements. Of the checks against measurements that bear on such cells, r²SCAN+rVV10 passed 2 and missed 3, as the members' records say. It missed the check of changes with doping and alloying. A doped cell is one arrangement in one shape of cell, either of which can decide the sign of a change. Undoped SrTiO₃ is slightly ferroelectric here in r²SCAN+rVV10 and PBEsol, but not in the LDA, so a change that undoes this can raise its permittivity. The real crystal isn't polar even when cold, because of its ions' quantum motion, which is left out here."}], "members": [{"member": "Hf", "note": "By formal charges, its ions' shifts give a polarisation in µC/cm² of 6.3 in r²SCAN+rVV10, 6.7 in PBEsol and 6.8 in the LDA.", "r²SCAN+rVV10": 38.8, "PBEsol": 35.6, "LDA": 37.9}, {"member": "Ti", "note": "By formal charges, its ions' shifts give a polarisation in µC/cm² of 20.2 in r²SCAN+rVV10, 20.9 in PBEsol and 17.9 in the LDA. Its own record lists a doubt.", "r²SCAN+rVV10": 9.2, "PBEsol": 8.2, "LDA": 10.1}, {"member": "Zr", "note": "By formal charges, its ions' shifts give a polarisation in µC/cm² of 7.3 in r²SCAN+rVV10, 7.7 in PBEsol and 7.9 in the LDA. Its own record lists a doubt.", "r²SCAN+rVV10": 31.6, "PBEsol": 29.2, "LDA": 32.5}], "agreement": {"margin": 0.5, "all methods": {"on_each_member's_sign": {"agree": 3, "disagree": 0}, "on_each_pair's_order": {"agree": 3, "disagree": 0}}, "PBEsol against r²SCAN+rVV10": {"on_each_member's_sign": {"agree": 3, "disagree": 0}, "on_each_pair's_order": {"agree": 3, "disagree": 0}, "mean_difference": -2.2, "mean_absolute_difference_as_percent_of_the_mean_size": 8.3, "mean_absolute_difference_in_changes_between_members_as_percent_of_their_mean_size": 7.4}, "LDA against r²SCAN+rVV10": {"on_each_member's_sign": {"agree": 3, "disagree": 0}, "on_each_pair's_order": {"agree": 3, "disagree": 0}, "mean_difference": 0.3, "mean_absolute_difference_as_percent_of_the_mean_size": 3.4, "mean_absolute_difference_in_changes_between_members_as_percent_of_their_mean_size": 6.1}}}, {"quantity": "the permittivity between fields of ±1 MV/cm along the most polarisable axis", "methods_and_checks": [{"for": ["Hf", "Zr"], "about": "DFT in VASP at 0 K, in small ordered cells, from structures that the learned potential PET-MAD proposed. Each functional has its own relaxations. For such cells it has no check against measurements. A doped cell is one arrangement in one shape of cell, either of which can decide the sign of a change."}, {"for": ["Ti"], "about": "DFT in VASP at 0 K, in small ordered cells, from structures that the learned potential PET-MAD proposed. Each functional has its own relaxations. Of the checks against measurements that bear on such cells, r²SCAN+rVV10 passed none and missed 1, as the members' records say. A doped cell is one arrangement in one shape of cell, either of which can decide the sign of a change."}], "members": [{"member": "Hf", "r²SCAN+rVV10": 26.7, "PBEsol": 29.0, "LDA": 26.9}, {"member": "Ti", "note": "Its own record lists a doubt.", "r²SCAN+rVV10": 103.0, "PBEsol": 110.0, "LDA": 90.9}, {"member": "Zr", "note": "Its own record lists a doubt.", "r²SCAN+rVV10": 32.5, "PBEsol": 35.5, "LDA": 32.4}], "agreement": {"margin": 2.7, "all methods": {"on_each_member's_sign": {"agree": 3, "disagree": 0}, "on_each_pair's_order": {"agree": 3, "disagree": 0}}, "PBEsol against r²SCAN+rVV10": {"on_each_member's_sign": {"agree": 3, "disagree": 0}, "on_each_pair's_order": {"agree": 3, "disagree": 0}, "mean_difference": 4.1, "mean_absolute_difference_as_percent_of_the_mean_size": 7.6, "mean_absolute_difference_in_changes_between_members_as_percent_of_their_mean_size": 6.2}, "LDA against r²SCAN+rVV10": {"on_each_member's_sign": {"agree": 3, "disagree": 0}, "on_each_pair's_order": {"agree": 3, "disagree": 0}, "mean_difference": -4.0, "mean_absolute_difference_as_percent_of_the_mean_size": 7.6, "mean_absolute_difference_in_changes_between_members_as_percent_of_their_mean_size": 16.1}}}, {"quantity": "the gap, in eV", "methods_and_checks": ["DFT in VASP at 0 K, in small ordered cells, from structures that the learned potential PET-MAD proposed. Each functional has its own relaxations, but for the hybrids and any G₀W₀, which are on the r²SCAN+rVV10 structures. Of the checks against measurements that bear on such cells, HSE06 passed 1 and missed none, as the members' records say. A doped cell is one arrangement in one shape of cell, either of which can decide the sign of a change."], "members": [{"member": "Hf", "r²SCAN+rVV10": 4.48, "PBEsol": 3.91, "LDA": 3.88, "HSE06": 5.55, "dielectric-dependent hybrid": 6.15}, {"member": "Ti", "note": "Its own record lists a doubt.", "r²SCAN+rVV10": 2.44, "PBEsol": 2.05, "LDA": 2.03, "HSE06": 3.58, "dielectric-dependent hybrid": 3.63}, {"member": "Zr", "note": "Its own record lists a doubt.", "r²SCAN+rVV10": 4.03, "PBEsol": 3.49, "LDA": 3.51, "HSE06": 5.08, "dielectric-dependent hybrid": 5.57}], "agreement": {"margin": 0.02, "all methods": {"on_each_member's_sign": {"agree": 3, "disagree": 0}, "on_each_pair's_order": {"agree": 3, "disagree": 0}}, "PBEsol against r²SCAN+rVV10": {"on_each_member's_sign": {"agree": 3, "disagree": 0}, "on_each_pair's_order": {"agree": 3, "disagree": 0}, "mean_difference": -0.5, "mean_absolute_difference_as_percent_of_the_mean_size": 13.7, "mean_absolute_difference_in_changes_between_members_as_percent_of_their_mean_size": 8.8}, "LDA against r²SCAN+rVV10": {"on_each_member's_sign": {"agree": 3, "disagree": 0}, "on_each_pair's_order": {"agree": 3, "disagree": 0}, "mean_difference": -0.51, "mean_absolute_difference_as_percent_of_the_mean_size": 14.0, "mean_absolute_difference_in_changes_between_members_as_percent_of_their_mean_size": 9.3}, "HSE06 against r²SCAN+rVV10": {"on_each_member's_sign": {"agree": 3, "disagree": 0}, "on_each_pair's_order": {"agree": 3, "disagree": 0}, "mean_difference": 1.09, "mean_absolute_difference_as_percent_of_the_mean_size": 29.8, "mean_absolute_difference_in_changes_between_members_as_percent_of_their_mean_size": 4.4}, "dielectric-dependent hybrid against r²SCAN+rVV10": {"on_each_member's_sign": {"agree": 3, "disagree": 0}, "on_each_pair's_order": {"agree": 3, "disagree": 0}, "mean_difference": 1.47, "mean_absolute_difference_as_percent_of_the_mean_size": 40.2, "mean_absolute_difference_in_changes_between_members_as_percent_of_their_mean_size": 23.5}}}]}